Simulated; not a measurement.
{"formula": "AlTa3N4", "space_group": "Pm-3m", "property": "pair of antisites", "of": {"defect": "Al and Ta on each other's sites", "charge": 0}, "method": {"name": "r²SCAN supercell, relaxed in a fixed cell", "program": "dft", "known_error": "It wasn't checked against measurement; in seven tests a larger cell changed it by up to 0.34 eV, and may change it by more where the two atoms aren't neighbours or leave their sites."}, "notes": ["The values leave out spin–orbit coupling."], "values": {"energy_to_exchange_two_nearby_atoms_eV": null}, "structure": {"cell": {"a": 4.356}, "sites": [["Al", "1a", 0, 0, 0], ["Ta", "3c", 0, 0.5, 0.5], ["N", "1b", 0.5, 0.5, 0.5], ["N", "3d", 0.5, 0, 0]], "relaxed_in": "r²SCAN", "starting_structure": "an ordered model of a disordered alloy, made by putting other elements into a structure from the Materials Project or the Crystallography Open Database and relaxing it with the learned potential PET-OMat"}, "ground_state": {"method": "r²SCAN", "program": "dft", "energy_above_hull_meV_per_atom": 570, "magnetic_order": "none"}, "notes_on_the_results": {"notes": ["Its energy isn't settled. The crystal itself has a lower form, into which the defect lets it relax. With both atoms back on their own sites, the supercell of 72 atoms relaxes to 203 meV per atom under the crystal, or 14.60 eV in all. There N has moved furthest, by 0.51 Å, and to within 0.1 Å the space group is R-3. The electrons or holes that it frees crowd the bands of so small a supercell, which can make its energy far too high. In a supercell of 72 atoms that repeats every 9.7 Å, the calculation gave 1.20 eV for the exchange of Al–Ta (3.08 Å). The swap is set against the supercell relaxed without it, which lies 14.60 eV under the undistorted crystal. A lone swap's energy in this crystal may be very different, so nothing here counts as a value. A learned potential (PET-OMat) finds the crystal itself ready to distort, as DFT does, so DFT started from the undistorted crystal. Other minima weren't looked for, and one may be lower."]}, "run_times": {"this_property": ["The learned potential PET-OMat, relaxations of a supercell with an antisite pair (72 atoms, 1 defect position): 39 s on 16 vCPUs (AMD EPYC).", "r²SCAN relaxation in a fixed cell, 2 runs (72 atoms, 3×3×3 k-mesh): 2.8 min (13 steps) and 3.7 min (17 steps) on 16 vCPUs (AMD EPYC).", "r²SCAN single point, 5 runs: from 24 s (8 atoms, 1,944 k-points) to 8.2 min (72 atoms, 6×6×6 k-mesh) on 16 vCPUs, summing to 16 min.", "r²SCAN single point (8 atoms, 243 k-points): 15 s on 4 vCPUs (AMD EPYC).", "Together these used 6.1 vCPU-hours.", "Its runs, timed or not, include those on the perfect crystal."]}}